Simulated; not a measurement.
{"formula": "ThRh3", "space_group": "Pm-3m", "property": "relaxed structure and ground state", "method": {"name": "PBE", "program": "VASP 6.6.1", "in_general": "The crystal is relaxed with density functional theory in VASP, a plane-wave PAW code, using PBE, a GGA functional, with spin. DFT starts from a learned potential's guess (PET-MAD or PET-OMat) where that lies near the starting structure, and from the starting structure too where the guess goes far. A few collinear magnetic orders are tried wherever a moment survives, and the relaxation keeps the starting symmetry unless such an order lowers it. All this is at 0 K, for perfectly ordered crystals, without zero-point energy, spin–orbit coupling, a Hubbard U or long-range dispersion forces. VASP gives the energies, forces and stresses, and our own optimiser moves the atoms and the cell, with the stress corrected for the finite cutoff."}, "notes": ["Thorium has no stable isotope, so this crystal is radioactive."], "values": {"volume_Å3_per_atom": 17.6, "density_g_per_cm3": 12.76, "formation_energy_eV_per_atom": -0.693, "band_gap_eV": 0.0, "magnetic_order": "none"}, "structure": {"cell": {"a": 4.129}, "sites": [["Th", "1a", 0, 0, 0], ["Rh", "3c", 0, 0.5, 0.5]], "relaxed_in": "PBE", "starting_structure": "a measured one from the Crystallography Open Database", "before_relaxation": {"space_group": "Pm-3m", "cell": {"a": 4.146}, "sites": [["Th", "1a", 0, 0, 0], ["Rh", "3c", 0, 0.5, 0.5]]}}, "measured": ["Measured at an unlisted temperature: a = 4.146 Å (Murabayashi and Kleykamp, Journal of the Less-Common Metals 39, 235, 1975; COD 1522560). The relaxed volume is 1.2% smaller."], "notes_on_the_results": {"notes": ["Relaxed ThRh₃: space group Pm-3m, 4 atoms in the primitive cell, 17.60 Å³ per atom, 12.76 g/cm³", "Neighbours: Th has 12 Rh at 2.92 Å [cuboctahedron]. Rh has 4 Th at 2.92 Å and 8 Rh at 2.92 Å [cuboctahedron].", "Formation energy: −0.693 eV per atom, from fcc Th (space group Fm-3m) and fcc Rh (space group Fm-3m).", "Magnetism: no moments. No lower state came from starting with parallel spins.", "Band gap (PBE): none, so it is a metal. The density of states at the Fermi level, averaged over about 0.1 eV, is 0.87 per eV per atom."]}, "run_times": {"this_calculation": ["VASP, PBE single point, 3 runs (4 atoms, light settings): from 14 s (5×5×5 k-mesh, spin-polarised) to 24 s (500 k-points) on 16 vCPUs (AMD EPYC), summing to 62 s.", "The learned potential PET-OMat, finite-difference Hessian to precondition DFT's relaxation, 2 runs (4 atoms): 8 s each on 4 vCPUs (AMD EPYC).", "VASP, PBE relaxation, 2 runs (4 atoms, 2 steps): 27 s (250 k-points) and 42 s (1,458 k-points) on 16 vCPUs.", "VASP, PBE single point with band energies (4 atoms, 686 k-points, bands at 78 k-points): 27 s on 16 vCPUs (Intel Xeon).", "Together these used 43 vCPU-minutes."]}}